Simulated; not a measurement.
{"formula": "MnAl5", "space_group": "I4/mcm", "property": "plasma frequency and Fermi velocity", "method": {"name": "r²SCAN", "program": "The DFT code and BoltzTraP2 26.3.1", "known_error": "In our tests on 28 metals, its plasma frequencies missed the measured ones by 13% in the median and were mostly too high, most of all in the magnets Fe and FeSn, at 1.7 and 2.6 times the measured."}, "notes": ["BoltzTraP2 interpolated the bands from 360 irreducible k-points. The sums over the Fermi surface are at 300 K, without spin–orbit coupling. The plasma frequency is Drude's, unscreened. All electrons are taken to have one mean free path λ, which isn't calculated. Correlations that make electrons heavier are left out.", "These are the figures of the magnetic order that is given, and can change much with that order.", "The remaining notes are on the crystal's structure and ground state.", "r²SCAN can give a metal moments that are too large, or that the real one lacks, and can choose the wrong order."], "values": {"plasma_frequency_eV": 2.96, "rms_fermi_velocity_1e5_m_per_s": 3.34, "resistivity_times_mean_free_path_1e-16_ohm_m2": 20.6, "lowest_plasma_frequency_eV": 2.77, "highest_plasma_frequency_eV": 3.05, "resistivity_times_mean_free_path_along_best_axis_1e-16_ohm_m2": 19.4, "resistivity_times_mean_free_path_along_worst_axis_1e-16_ohm_m2": 23.4}, "structure": {"cell": {"a": 6.303, "c": 9.858}, "sites": [["Mn", "4a", 0, 0, 0.25], ["Al", "4c", 0, 0, 0], ["Al", "16l", 0.1601, 0.6601, 0.1445]], "relaxed_in": "r²SCAN", "starting_structure": "a calculated one from the Alexandria database"}, "ground_state": {"method": "r²SCAN", "program": "dft", "energy_above_hull_meV_per_atom": 89, "magnetic_order": "antiferromagnetic"}, "notes_on_the_results": {"notes": ["The plasma frequency is 3.05 eV in the ab plane and 2.77 along c, with a root mean square of 2.96. On their own k-mesh, these sums have 0.49 states per eV and atom at the Fermi level.", "The resistivity times λ is 19.4 × 10⁻¹⁶ Ω m² in the ab plane and 23.4 along c, with a harmonic mean of 20.6."]}, "run_times": {"this_property": ["r²SCAN single point with band energies, 7 runs (24 atoms, 216 k-points, spin-polarised): from 18 s (bands at 30 k-points) to 53 s (bands at 320 k-points) on 16 vCPUs (AMD EPYC), summing to 4.2 min.", "BoltzTraP2, band interpolation and Boltzmann transport, 4 runs (24 atoms): from 3 s (18 bands, 30 irreducible k-points) to 5 s (20 bands, 360 irreducible k-points) on 4 vCPUs (Intel Xeon), summing to 15 s.", "Together these used 68 vCPU-minutes."]}}